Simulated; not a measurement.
{"formula": "MgRu2Si2", "space_group": "P4/mbm", "property": "plasma frequency and Fermi velocity", "method": {"name": "r²SCAN", "program": "The DFT code and BoltzTraP2 26.3.1", "known_error": "In our tests on 28 metals, its plasma frequencies missed the measured ones by 13% in the median and were mostly too high, most of all in the magnets Fe and FeSn, at 1.7 and 2.6 times the measured."}, "notes": ["BoltzTraP2 interpolated the bands from 160 irreducible k-points. The sums over the Fermi surface are at 300 K, without spin–orbit coupling. The plasma frequency is Drude's, unscreened. All electrons are taken to have one mean free path λ, which isn't calculated. Correlations that make electrons heavier are left out."], "values": {"plasma_frequency_eV": 4.68, "rms_fermi_velocity_1e5_m_per_s": 5.96, "resistivity_times_mean_free_path_1e-16_ohm_m2": 13.9, "lowest_plasma_frequency_eV": 4.56, "highest_plasma_frequency_eV": 4.92, "resistivity_times_mean_free_path_along_best_axis_1e-16_ohm_m2": 12.4, "resistivity_times_mean_free_path_along_worst_axis_1e-16_ohm_m2": 14.8}, "structure": {"cell": {"a": 6.959, "c": 2.84}, "sites": [["Mg", "2a", 0, 0, 0], ["Ru", "4h", 0.1549, 0.6549, 0.5], ["Si", "4g", 0.3631, 0.8631, 0]], "relaxed_in": "r²SCAN", "starting_structure": "a calculated one from the Open Quantum Materials Database"}, "ground_state": {"method": "r²SCAN", "program": "dft", "energy_above_hull_meV_per_atom": 32, "magnetic_order": "none"}, "notes_on_the_results": {"notes": ["The plasma frequency is 4.56 eV in the ab plane and 4.92 along c, with a root mean square of 4.68. On their own k-mesh, these sums have 0.32 states per eV and atom at the Fermi level.", "The resistivity times λ is 14.8 × 10⁻¹⁶ Ω m² in the ab plane and 12.4 along c, with a harmonic mean of 13.9."]}, "run_times": {"this_property": ["r²SCAN single point with band energies (10 atoms, 350 k-points, bands at 69 k-points): 11 s on 4 vCPUs (AMD EPYC).", "r²SCAN single point with band energies, 2 runs (10 atoms, 350 k-points): 9 s (bands at 160 k-points) and 9 s (bands at 320 k-points) on 16 vCPUs (AMD EPYC).", "BoltzTraP2, band interpolation and Boltzmann transport, 2 runs (10 atoms): 4 s (6 bands, 160 irreducible k-points) and 5 s (5 bands, 69 irreducible k-points) on 4 vCPUs (AMD EPYC).", "Together these used 6.1 vCPU-minutes."]}}